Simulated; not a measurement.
{"formula": "ZrSiS", "space_group": "P4/nmm", "property": "relaxed structure and ground state", "method": {"name": "SCAN", "program": "VASP 6.6.1", "in_general": "The crystal is relaxed with density functional theory in VASP, a plane-wave PAW code, using SCAN, a meta-GGA functional, with spin. DFT starts from a learned potential's guess (PET-MAD or PET-OMat) where that lies near the starting structure, and from the starting structure too where the guess goes far. A few collinear magnetic orders are tried wherever a moment survives, and the relaxation keeps the starting symmetry unless such an order lowers it. All this is at 0 K, for perfectly ordered crystals, without zero-point energy, spin–orbit coupling, a Hubbard U or long-range dispersion forces. VASP gives the energies, forces and stresses, and our own optimiser moves the atoms and the cell, with the stress corrected for the finite cutoff."}, "values": {"volume_Å3_per_atom": 17.05, "density_g_per_cm3": 4.91, "formation_energy_eV_per_atom": -1.354, "band_gap_eV": 0.0, "magnetic_order": "none"}, "structure": {"origin_choice": 2, "cell": {"a": 3.548, "c": 8.131}, "sites": [["Zr", "2c", 0.25, 0.25, 0.2681], ["Si", "2a", 0.75, 0.25, 0], ["S", "2c", 0.25, 0.25, 0.623]], "relaxed_in": "SCAN", "starting_structure": "a measured one from the Crystallography Open Database", "before_relaxation": {"space_group": "P4/nmm", "origin_choice": 2, "cell": {"a": 3.55, "c": 8.07}, "sites": [["Zr", "2c", 0.25, 0.25, 0.271], ["Si", "2a", 0.75, 0.25, 0], ["S", "2c", 0.25, 0.25, 0.622]]}}, "measured": ["Measured at an unlisted temperature: a = 3.550 Å and c = 8.070 Å (Onken et al., Zeitschrift für anorganische und allgemeine Chemie 333, 267, 1964; COD 1538429). The relaxed volume is 0.6% larger. In the measured cell, the relaxed fractional coordinates put every atom within 0.03 Å of its measured place."], "notes_on_the_results": {"notes": ["Relaxed ZrSiS: space group P4/nmm, 6 atoms in the primitive cell, 17.05 Å³ per atom, 4.91 g/cm³", "Neighbours: Zr has 5 S (4 at 2.66 and 1 at 2.89 Å), 4 Si at 2.81 Å and 4 Zr at 3.55 Å. Si has 4 Si at 2.51 Å and 4 Zr at 2.81 Å. S has 5 Zr (4 at 2.66 and 1 at 2.89 Å) [SZr₅ square pyramid].", "Formation energy: −1.354 eV per atom, from ω-Zr (space group P6/mmm; SCAN puts this form 15 meV per atom lower than hcp Zr), Si (space group Fd-3m) and orthorhombic S₈ (space group Fddd).", "Magnetism: no moments. No lower state came from starting with parallel spins.", "Band gap (SCAN): none, as the valence and conduction bands overlap, by at least 0.44 eV. The density of states at the Fermi level, averaged over about 0.1 eV, is 0.10 per eV per atom."]}, "run_times": {"this_calculation": ["VASP, SCAN single point, 5 runs (6 atoms): from 51 s (256 k-points, light settings) to 21 min (256 k-points, spin-polarised, light settings) on 4 vCPUs (AMD EPYC), summing to 41 min.", "The learned potential PET-OMat, finite-difference Hessian to precondition DFT's relaxation, 2 runs (6 atoms): 9 to 11 s each on 4 vCPUs.", "VASP, SCAN relaxation, 2 runs (6 atoms): 2.5 min (196 k-points, 4 steps) and 2.9 min (432 k-points, 3 steps) on 4 vCPUs (AMD EPYC).", "VASP, SCAN single point with band energies (6 atoms, 432 k-points, bands at 471 k-points): 12 min on 4 vCPUs (AMD EPYC).", "Together these used 4.0 vCPU-hours."]}}